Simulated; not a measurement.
{"formula": "Fe2SeS", "space_group": "P4mm", "property": "band gap and magnetic moments under pressure", "method": {"name": "r²SCAN+rVV10, from cells of slightly less and more volume with the shape and atoms relaxed, at 0 K", "program": "dft", "known_error": "In our tests of r²SCAN on nine mostly stiff crystals without moments, the gap's dE/d ln V was on average 1.0 eV from the measured one and its dE/dP 7 meV per GPa, though a soft crystal's error per GPa can be many times that, and those tests say nothing of a magnet's slopes."}, "notes": ["Its molecules, chains or layers are only weakly bound to one another, so the modulus, and any slope per GPa, is rough.", "The remaining notes are on the crystal's structure and ground state.", "In square sheets of Fe in tetrahedra, r²SCAN gives moments that are too large, and often a gap. Real crystals with such sheets are mostly metals, with smaller moments or, as in FeSe and LiFeAs, no magnetic order.", "r²SCAN+rVV10 can choose the wrong magnetic order, or give one to a crystal that really has none."], "caution": "The crystal's structure or ground state is in some doubt; see the notes after the results.", "structure": {"cell": {"a": 3.865, "c": 5.262}, "sites": [["Fe", "2c", 0.5, 0, 0], ["Se", "1a", 0, 0, 0.277], ["S", "1b", 0.5, 0.5, 0.7658]], "relaxed_in": "r²SCAN+rVV10", "starting_structure": "a calculated one from the Open Quantum Materials Database"}, "values": {"gap_slope_with_pressure_meV_per_GPa": -70.1, "gap_slope_with_log_volume_eV": 1.79, "least_direct_gap_slope_with_log_volume_eV": 1.35, "log_moment_slope_with_log_volume": 0.2, "hydrostatic_bulk_modulus_GPa": 25.5}, "ground_state": {"method": "r²SCAN+rVV10", "program": "dft", "energy_above_hull_meV_per_atom": 0, "band_gap_eV": 0.6, "magnetic_order": "antiferromagnetic"}, "notes_on_the_results": {"notes": ["With 2% less and more volume (steps of 0.02 in ln V), and the shape and atoms relaxed, in the same magnetic order, the pressure changes by +0.56 and −0.46 GPa, which is a bulk modulus of 25.5 GPa. Each 1% of volume changes a by 0.12% and c by 0.76%.", "The r²SCAN+rVV10 gap changes by −36 meV when squeezed and by +35 meV when stretched, so dE/d ln V is 1.79 eV and dE/dP is −70.1 meV per GPa.", "The least direct gap changes by −27 meV when squeezed and by +27 meV when stretched, so its dE/d ln V is 1.35 eV and its dE/dP is −52.9 meV per GPa.", "The integral of the spin density's size, which is 1.64 μB per atom, changes by −0.41% when squeezed and by +0.37% when stretched, so d ln m/d ln V is 0.20.", "The remaining notes are on the crystal's structure and ground state.", "In its magnetic order, a distortion strains the crystal by up to 2.3%, which is averaged out in the structure that is given."]}, "run_times": {"this_property": ["r²SCAN+rVV10 relaxation in a fixed cell, 6 runs (8 atoms, 245 k-points, spin-polarised): from 12 s (1 step) to 50 s (4 steps) on 16 vCPUs, summing to 2.2 min.", "r²SCAN+rVV10 single point with band energies, 3 runs (8 atoms, 245 k-points, spin-polarised): from 9 s to 14 s (both of those: bands at 33 k-points) on 16 vCPUs (AMD EPYC), summing to 34 s.", "Together these used 44 vCPU-minutes."]}}